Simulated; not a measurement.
{"formula": "YHfF7", "space_group": "P2_1", "property": "band gap under pressure", "method": {"name": "r²SCAN, from cells of slightly less and more volume with the shape and atoms relaxed, at 0 K", "program": "dft", "known_error": "In our tests of r²SCAN on nine mostly stiff crystals without moments, the gap's dE/d ln V was on average 1.0 eV from the measured one and its dE/dP 7 meV per GPa, though a soft crystal's error per GPa can be many times that."}, "notes": ["The slopes leave out spin–orbit coupling, which can change them.", "The remaining notes are on the crystal's structure and ground state.", "The gap of a halide in r²SCAN is typically 25 to 35% too narrow, by our tests."], "caution": "Some of these results are doubtful; see the notes after them.", "structure": {"cell": {"a": 6.021, "b": 5.748, "c": 8.196, "beta": 103.04}, "sites": [["Y", "2a", 0.153, 0, 0.1872], ["Hf", "2a", 0.3154, 0.9922, 0.7256], ["F", "2a", 0.04, 0.2955, 0.0186], ["F", "2a", 0.0686, 0.2299, 0.7086], ["F", "2a", 0.0999, 0.7222, 0.7089], ["F", "2a", 0.2662, -0.0019, 0.4767], ["F", "2a", 0.3629, 0.9898, 0.9748], ["F", "2a", 0.4395, 0.2535, 0.2655], ["F", "2a", 0.4337, 0.729, 0.2546]], "relaxed_in": "r²SCAN", "starting_structure": "a calculated one from the Materials Project"}, "values": {"gap_slope_with_pressure_meV_per_GPa": null, "gap_slope_with_log_volume_eV": null, "least_direct_gap_slope_with_log_volume_eV": null, "hydrostatic_bulk_modulus_GPa": null}, "ground_state": {"method": "r²SCAN", "program": "dft", "energy_above_hull_meV_per_atom": 14, "band_gap_eV": 7.6, "band_gap_with_spin_orbit_eV": 7.55, "magnetic_order": "none"}, "notes_on_the_results": {"notes": ["Under pressure the structure rearranges, with atoms moving by up to 0.30 Å, so the numbers that follow may be far off, and don't count as results. With 2% less and more volume (steps of 0.02 in ln V), and the shape and atoms relaxed, the pressure changes by +0.79 and −1.17 GPa, which is a bulk modulus of 48.8 GPa. Each 1% of volume changes a by 0.12%, b by 0.63% and c by 0.32%, and the angles too. The r²SCAN gap changes by +133 meV when squeezed and by −141 meV when stretched, so dE/d ln V is −6.87 eV and dE/dP is 140.7 meV per GPa. The least direct gap changes by +144 meV when squeezed and by −145 meV when stretched, so its dE/d ln V is −7.23 eV and its dE/dP is 148.1 meV per GPa."]}, "run_times": {"this_property": ["r²SCAN relaxation in a fixed cell, 9 runs (18 atoms, 144 k-points): from 37 s (4 steps) to 58 s (6 steps) on 16 vCPUs (AMD EPYC), summing to 7.6 min.", "r²SCAN single point with band energies, 3 runs (18 atoms, 36 k-points, bands at 60 k-points): 11 to 16 s each on 16 vCPUs (AMD EPYC), summing to 39 s.", "Together these used 2.2 vCPU-hours."]}}